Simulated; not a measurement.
{"formula": "Ag6AuSb", "space_group": "P4/mmm", "property": "Mössbauer parameters", "of": {"nucleus": "197Au"}, "method": {"name": "r²SCAN", "program": "dft", "known_error": "Those of linear gold(I) were 11 to 38% too small, and those of square-planar gold(III) up to 1.9 mm/s off, most of all where the measured one is near zero."}, "notes": ["Spin–orbit coupling is left out, which can move the gradients at and beside Au and Sb. In our tests it moved some heavy elements' by next to nothing, and Bi's in Bi₂Se₃ by over half."], "structure": {"cell": {"a": 5.863, "c": 4.263}, "sites": [["Ag", "2e", 0, 0.5, 0.5], ["Ag", "4j", 0.2433, 0.2433, 0], ["Au", "1b", 0, 0, 0.5], ["Sb", "1d", 0.5, 0.5, 0.5]], "relaxed_in": "r²SCAN", "starting_structure": "a calculated one from the Alexandria database"}, "values": {"sites": {"Au": {"isomer_shift_mm_per_s": null, "quadrupole_splitting_mm_per_s": -0.7, "Vzz_1e21_V_per_m2": -6.61, "asymmetry": 0, "Vzz_axis": "along c"}}}, "ground_state": {"method": "r²SCAN", "program": "dft", "energy_above_hull_meV_per_atom": 45, "magnetic_order": "none"}, "notes_on_the_results": {"notes": ["The parameters are for atoms at rest. Velocities are for the γ ray of 77.3 keV. The splitting has the sign of eQVzz, for the ground level's tabulated quadrupole moment Q of +547 mb (Stone, IAEA, INDC(NDS)-0833, 2021).", "At Au the isomer shift comes out as +1.45 mm/s.", "By Löwdin's projections in the DFT code, Au's d orbitals hold 9.81 electrons, and dxy + dx²−y² − (dxz + dyz)/2 − dz² is +0.01, with z along the axis of Vzz. These counts move charge from anions to cations, so they compare only between sites with like neighbours, and to about 0.03 electron. A positive imbalance makes Vzz more positive, but uneven p orbitals, which aren't counted, often outweigh it.", "The isomer shift is against a source in Pt, from the density at the nucleus by a straight line that is fitted to the measured shifts of 12 sites. It misses those by nearly a fifth of their range, so the shift isn't given as a value."]}, "run_times": {"this_property": ["r²SCAN single point with electric field gradients (8 atoms, 2,548 k-points): 41 s on 4 vCPUs (Intel Xeon).", "r²SCAN single point with electric field gradients on a coarser k-mesh as a check (8 atoms, 1,296 k-points): 48 s on 4 vCPUs (Intel Xeon).", "r²SCAN single point (8 atoms, 588 k-points): 24 s on 4 vCPUs (AMD EPYC).", "Together these used 7.5 vCPU-minutes."]}}